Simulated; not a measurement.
{"material": "amorphous SiO₂/largely crystalline HfO₂ with an oxide layer of 50% Ge and 50% Lu, at 10.9×10¹⁴ cations/cm²", "family": "thinner and thicker dipole layers between amorphous silica and largely crystalline hafnia", "design": {"dopant": "Ge", "codopant": "Lu", "share": 50, "cations": 12}, "added_cations_1e14_per_cm2": {"Ge": 5.44, "Lu": 5.44}, "method": "Learned potentials made this structure. NEP89 quenched the two films, and PET-MAD relaxed them, and then, with every mass set to 25 u, melted the middle of the stack at 5000 K, held it at 3200 K for 4.5 ps, cooled it to 1400 K in 9 ps and then to 100 K, and relaxed it. r²SCAN at 500 eV (PAW, Γ point, dipole correction) then relaxed it for up to 12 steps, towards 0.12 eV/Å. Atoms tagged 0 stayed where the potentials put them, and those tagged 2 moved as one body. The undoped stacks' and crystalline oxides' values were calculated beforehand in the DFT code, with the same PAW files. A threshold shift is the vacuum step of a blank, which is the same stack with a layer of HfO₂, less this stack's. The blank's layer has as many cations as this one. What HSE06 adds to the blank is taken from a blank with eight. No cell was tested for whether bonds still join the silica to the hafnia.", "check_against_measurements": "At this dose the method failed its check. With La, Al and Y, mean shifts from the blank were 0.37 V off, where predicting no shift gives 0.29, though the three came out in the measured order. From the stack with no layer, which wasn't the check's zero, they were 0.20 V off. The measured values were interpolated or scaled from other doses, and the other elements and quantities are unchecked at this one. No measured shift was compared for Ge. No measured shift was compared for Lu.", "limits": "There is no silicon channel, gate metal or fixed charge, and the layer was put at the interface by hand. The potentials have no explicit long-range electrostatics. PET-MAD's energies favour large dipoles more than r²SCAN's do, so it probably exaggerates differences between layers. The slab's free faces can set its gap. The melt's height is fixed by an assumed volume for each oxide, which the added thickness mostly repeats.", "note": "This is one small glass. Its step scatters from glass to glass by 0.6 to 1.2 V, depending on the layer, so only the mean of many is a prediction. A state's shares are as the DFT code divides it among the atoms, and another division would give other shares.", "zero_of_the_shifts": "The blank only adds HfO₂ to HfO₂, which should shift nothing, yet its vacuum step lies 0.41 ± 0.05 V from that of the stack with no layer, for an unknown cause. So the zero of these shifts is unsure by about that much, and those from the blank were mostly more negative than the measured ones. This layer's mean shift is negative from the blank and positive from the stack with no layer, so the calculation doesn't show which way it moves a threshold.", "threshold_shift_of_all_cells_V": {"mean": -0.181, "standard_error": 0.082, "cells": 127, "mean_from_the_stack_with_no_layer": 0.219}, "r2SCAN": {"vacuum_step_hafnia_less_silica_eV": -2.479, "slab_gap_eV": 3.768, "highest_filled_state_shares": {"O": 0.92, "Si": 0.03, "Hf": 0.0, "Ge": 0.0, "Lu": 0.05}, "lowest_empty_state_shares": {"O": 0.39, "Si": 0.0, "Hf": 0.61, "Ge": 0.0, "Lu": 0.0}, "threshold_shift_V": 0.64, "largest_force_left_eV_per_angstrom": 0.091, "dopants": {"Ge": {"effective_coordination_number": 4.09, "oxygen_bond_angstrom": 1.775, "share_of_its_oxygens_on_Si": 0.23, "share_of_its_oxygens_on_Hf": 0.45}, "Lu": {"effective_coordination_number": 5.32, "oxygen_bond_angstrom": 2.217, "share_of_its_oxygens_on_Si": 0.33, "share_of_its_oxygens_on_Hf": 0.52}}, "Si_O_Si_bridges": 40, "oxygens_on_one_Si": 16, "O_O_bonds": 0}, "structure_from_the_learned_potentials": {"cell_angstrom": [10.5, 10.5, 30.0], "elements": "O O O O O Si Si O O O O O O O Si O O Si O O O Si Si Si Si O O Si O O O Si O Si O O O O O O O Si O O O Si O Si O O Si Si O O Si O Si O O Si Si O O O Si O Si O O Si O Si O O O O Hf Hf O Hf Hf O O O O O O O O Hf O O Hf Hf O Hf O Hf Hf O O O Hf O Hf Hf O Hf O Hf O O O O Hf O Hf Hf O Hf O Hf O Hf O O O O O O O O O O O O O O O Hf Hf Hf O O O O Ge O O O Ge O O Ge Ge O O O Lu O O O O O O O O Ge O Lu Lu Lu Ge Lu O Lu O", "tags": "000100001100000111100001011101001111100100100110101111101101001110011110211212212211111222212122211111211222112122121222111211122212112221212112111111111111111111111111111111111", "positions_angstrom": [[8.595, 2.858, 5.114], [7.49, 2.323, 7.425], [4.572, 2.184, 7.709], [3.256, 6.708, 14.959], [8.938, 7.068, 8.366], [7.246, 3.088, 6.016], [4.482, 1.883, 6.12], [7.182, 4.684, 6.298], [8.355, 4.502, 14.089], [5.942, 0.054, 9.15], [0.291, 10.341, 7.779], [3.583, 8.041, 5.663], [9.866, 8.601, 6.073], [5.073, 6.066, 6.227], [10.054, 2.414, 5.717], [2.807, 5.626, 12.663], [8.747, 8.546, 14.903], [4.873, 1.314, 9.082], [3.475, 0.667, 9.611], [5.875, 2.416, 5.436], [7.478, 7.368, 6.264], [3.532, 6.531, 6.267], [8.811, 2.454, 8.347], [5.848, 9.277, 10.195], [6.568, 6.095, 6.801], [9.018, 3.73, 9.336], [1.853, 9.23, 10.409], [3.107, 4.556, 11.443], [2.935, 6.519, 7.787], [3.292, 5.189, 9.957], [10.207, 0.818, 5.379], [3.209, 9.513, 6.25], [3.906, 4.594, 16.481], [0.554, 9.746, 11.311], [0.754, 0.7, 11.917], [2.134, 3.324, 11.462], [8.951, 1.14, 9.24], [2.65, 5.409, 5.453], [6.499, 6.269, 8.422], [5.476, 2.396, 10.115], [4.184, 0.282, 5.875], [2.167, 3.931, 5.994], [0.729, 5.367, 9.472], [8.343, 9.506, 7.892], [10.048, 2.59, 7.327], [7.694, 6.853, 9.395], [4.662, 4.234, 11.806], [9.527, 10.202, 8.789], [8.522, 5.953, 10.454], [0.786, 3.398, 5.291], [4.47, 3.925, 17.782], [9.738, 4.942, 13.324], [9.876, 9.496, 10.193], [4.374, 8.644, 9.948], [10.04, 8.074, 13.95], [2.064, 4.099, 7.628], [3.124, 9.57, 9.468], [9.815, 6.542, 13.477], [1.741, 9.798, 5.655], [9.79, 4.897, 10.18], [8.673, 8.107, 7.097], [3.147, 9.31, 7.853], [0.107, 8.842, 12.636], [5.848, 9.766, 11.752], [4.934, 9.05, 12.905], [3.262, 2.797, 5.589], [2.335, 5.307, 8.699], [7.035, 8.184, 10.036], [6.892, 3.24, 12.24], [5.44, 2.823, 11.645], [4.845, 7.475, 12.453], [0.245, 10.005, 6.189], [4.134, 2.682, 24.819], [2.812, 2.794, 21.066], [3.354, 9.036, 16.557], [1.693, 2.681, 24.879], [1.537, 2.579, 19.536], [2.842, 4.431, 24.454], [9.342, 7.93, 22.865], [6.558, 9.719, 19.473], [0.254, 6.18, 23.355], [9.383, 9.686, 24.815], [5.274, 6.107, 21.279], [2.877, 5.99, 20.647], [6.325, 9.778, 17.207], [5.041, 9.634, 21.228], [0.71, 8.182, 15.103], [9.382, 2.685, 24.818], [6.941, 2.683, 24.872], [2.841, 0.931, 24.453], [6.622, 0.933, 23.054], [0.054, 6.238, 21.203], [8.088, 4.432, 24.446], [4.238, 4.375, 20.742], [1.693, 9.679, 24.878], [0.256, 2.682, 23.349], [9.345, 0.939, 22.861], [0.486, 1.316, 16.964], [4.035, 1.073, 20.848], [8.092, 2.907, 20.48], [10.479, 5.697, 16.682], [10.402, 1.402, 19.087], [2.842, 7.93, 24.455], [4.978, 0.538, 19.212], [1.402, 6.342, 19.368], [5.504, 6.183, 23.345], [6.618, 4.433, 23.055], [8.089, 7.932, 24.447], [7.949, 9.732, 21.038], [6.8, 8.428, 15.861], [4.094, 0.933, 22.867], [0.552, 9.75, 17.803], [6.942, 6.183, 24.871], [4.135, 9.685, 24.825], [9.087, 7.949, 20.676], [4.093, 7.937, 22.868], [4.117, 7.73, 20.773], [8.091, 0.933, 24.445], [1.37, 0.932, 23.063], [0.257, 9.68, 23.348], [5.738, 5.537, 14.046], [9.26, 4.54, 20.692], [2.189, 0.522, 20.164], [5.504, 2.682, 23.346], [7.985, 6.187, 20.503], [0.972, 3.354, 17.067], [0.062, 2.724, 21.212], [1.368, 4.433, 23.068], [1.695, 6.18, 24.886], [4.138, 6.183, 24.822], [0.0, 9.665, 20.855], [6.943, 9.684, 24.873], [2.879, 3.18, 14.303], [7.764, 0.813, 19.069], [9.339, 4.439, 22.862], [4.091, 4.437, 22.865], [9.383, 6.182, 24.826], [2.439, 6.573, 17.608], [1.37, 7.927, 23.066], [9.077, 1.081, 20.635], [5.504, 9.684, 23.349], [6.946, 6.475, 18.587], [5.325, 2.675, 21.171], [6.62, 7.934, 23.056], [0.911, 0.896, 15.088], [5.274, 2.537, 17.53], [1.187, 9.704, 19.485], [9.988, 4.435, 11.77], [0.35, 4.463, 19.24], [8.401, 4.741, 18.477], [9.884, 4.233, 17.461], [10.367, 7.557, 19.045], [0.4, 4.147, 14.125], [6.712, 4.097, 13.773], [3.706, 7.311, 16.612], [5.575, 4.751, 18.783], [5.436, 7.084, 16.78], [3.435, 9.564, 13.102], [1.953, 4.752, 15.611], [3.934, 0.834, 15.189], [7.906, 6.976, 16.882], [5.907, 2.933, 14.83], [5.75, 8.998, 14.326], [5.435, 7.846, 19.3], [2.317, 8.342, 19.816], [9.062, 2.678, 17.065], [7.932, 8.26, 19.001], [4.356, 2.24, 14.299], [3.262, 3.823, 18.915], [9.952, 7.792, 16.9], [1.208, 2.398, 13.038], [4.312, 0.47, 17.206], [4.229, 6.257, 13.492], [7.273, 2.753, 18.411], [4.676, 1.769, 12.623], [2.273, 9.741, 14.77], [2.306, 1.38, 17.792]]}, "structure_after_r2SCAN": {"cell_angstrom": [10.5, 10.5, 30.0], "elements": "O O O O O Si Si O O O O O O O Si O O Si O O O Si Si Si Si O O Si O O O Si O Si O O O O O O O Si O O O Si O Si O O Si Si O O Si O Si O O Si Si O O O Si O Si O O Si O Si O O O O Hf Hf O Hf Hf O O O O O O O O Hf O O Hf Hf O Hf O Hf Hf O O O Hf O Hf Hf O Hf O Hf O O O O Hf O Hf Hf O Hf O Hf O Hf O O O O O O O O O O O O O O O Hf Hf Hf O O O O Ge O O O Ge O O Ge Ge O O O Lu O O O O O O O O Ge O Lu Lu Lu Ge Lu O Lu O", "tags": "000100001100000111100001011101001111100100100110101111101101001110011110211212212211111222212122211111211222112122121222111211122212112221212112111111111111111111111111111111111", "positions_angstrom": [[8.595, 2.858, 5.114], [7.49, 2.323, 7.425], [4.572, 2.184, 7.709], [4.045, 6.698, 14.781], [8.938, 7.068, 8.366], [7.246, 3.088, 6.016], [4.482, 1.883, 6.12], [7.182, 4.684, 6.298], [8.942, 4.299, 14.021], [6.061, 0.012, 8.971], [0.291, 10.341, 7.779], [3.583, 8.041, 5.663], [9.866, 8.601, 6.073], [5.073, 6.066, 6.227], [10.054, 2.414, 5.717], [3.335, 5.438, 12.734], [9.435, 8.46, 14.752], [5.036, 1.301, 9.008], [3.68, 0.662, 9.65], [5.875, 2.416, 5.436], [7.478, 7.368, 6.264], [3.532, 6.531, 6.267], [8.811, 2.454, 8.347], [6.015, 9.285, 10.064], [6.568, 6.095, 6.801], [9.05, 3.736, 9.313], [1.995, 9.208, 10.317], [3.472, 4.46, 11.376], [2.935, 6.519, 7.787], [3.317, 5.198, 9.951], [10.207, 0.818, 5.379], [3.209, 9.513, 6.25], [4.754, 4.454, 16.168], [0.705, 9.697, 11.189], [0.868, 0.65, 11.798], [2.602, 3.163, 11.452], [8.946, 1.136, 9.246], [2.65, 5.409, 5.453], [6.499, 6.269, 8.422], [5.842, 2.378, 9.896], [4.184, 0.282, 5.875], [2.167, 3.931, 5.994], [0.759, 5.416, 9.394], [8.343, 9.506, 7.892], [10.048, 2.59, 7.327], [7.729, 6.792, 9.39], [5.094, 4.27, 11.516], [9.527, 10.202, 8.789], [8.577, 5.91, 10.454], [0.786, 3.398, 5.291], [5.39, 3.796, 17.444], [10.296, 4.77, 13.227], [9.952, 9.471, 10.158], [4.529, 8.657, 9.904], [10.671, 7.914, 13.806], [2.064, 4.099, 7.628], [3.277, 9.582, 9.44], [10.445, 6.353, 13.467], [1.741, 9.798, 5.655], [9.864, 4.892, 10.124], [8.673, 8.107, 7.097], [3.147, 9.31, 7.853], [0.467, 8.664, 12.437], [6.184, 9.798, 11.604], [5.476, 8.898, 12.75], [3.262, 2.797, 5.589], [2.335, 5.307, 8.699], [7.161, 8.164, 9.981], [7.379, 3.281, 11.938], [5.904, 2.865, 11.402], [5.41, 7.35, 12.18], [0.245, 10.005, 6.189], [5.267, 2.483, 24.512], [3.924, 2.579, 20.77], [4.314, 8.849, 16.518], [2.826, 2.482, 24.573], [2.618, 2.394, 19.262], [3.975, 4.232, 24.147], [10.475, 7.731, 22.558], [7.658, 9.519, 19.126], [1.386, 5.981, 23.048], [10.516, 9.487, 24.508], [6.384, 5.907, 20.97], [3.975, 5.807, 20.396], [7.271, 9.564, 16.935], [6.142, 9.448, 20.914], [1.392, 8.036, 14.901], [10.515, 2.486, 24.511], [8.074, 2.484, 24.566], [3.974, 0.731, 24.146], [7.755, 0.734, 22.747], [1.14, 6.016, 20.928], [9.221, 4.233, 24.14], [5.316, 4.191, 20.42], [2.825, 9.48, 24.571], [1.388, 2.483, 23.042], [10.478, 0.74, 22.555], [1.412, 1.19, 16.745], [5.15, 0.88, 20.548], [9.17, 2.681, 20.214], [11.35, 5.559, 16.439], [11.472, 1.218, 18.835], [3.974, 7.73, 24.148], [6.166, 0.453, 18.926], [2.452, 6.107, 19.156], [6.636, 5.984, 23.038], [7.751, 4.234, 22.749], [9.222, 7.733, 24.14], [9.035, 9.506, 20.721], [7.573, 8.192, 15.57], [5.227, 0.734, 22.561], [1.608, 9.585, 17.525], [8.075, 5.984, 24.564], [5.268, 9.486, 24.518], [10.171, 7.756, 20.375], [5.226, 7.738, 22.561], [5.214, 7.536, 20.486], [9.224, 0.734, 24.138], [2.503, 0.733, 22.757], [1.39, 9.481, 23.042], [6.394, 5.438, 13.81], [10.293, 4.334, 20.413], [3.323, 0.308, 19.826], [6.637, 2.483, 23.039], [9.074, 6.017, 20.231], [1.909, 3.216, 16.74], [1.161, 2.529, 20.934], [2.501, 4.234, 22.761], [2.827, 5.981, 24.579], [5.27, 5.984, 24.515], [1.116, 9.483, 20.578], [8.075, 9.484, 24.566], [3.512, 2.93, 14.194], [8.896, 0.587, 18.742], [10.472, 4.24, 22.556], [5.223, 4.238, 22.558], [10.516, 5.983, 24.52], [3.368, 6.346, 17.395], [2.503, 7.728, 22.759], [10.169, 0.868, 20.342], [6.636, 9.484, 23.043], [7.938, 6.248, 18.301], [6.433, 2.501, 20.863], [7.752, 7.735, 22.749], [1.714, 0.652, 14.884], [6.216, 2.414, 17.236], [2.29, 9.481, 19.183], [10.269, 4.411, 11.644], [1.334, 4.265, 18.957], [9.347, 4.518, 18.225], [10.839, 4.056, 17.199], [11.486, 7.409, 18.81], [0.999, 3.933, 13.918], [7.323, 3.971, 13.551], [4.616, 7.111, 16.435], [6.508, 4.604, 18.476], [6.322, 6.826, 16.566], [3.963, 9.341, 13.017], [2.757, 4.661, 15.246], [4.775, 0.606, 14.973], [8.753, 6.712, 16.571], [6.574, 2.76, 14.57], [6.391, 8.759, 14.108], [6.547, 7.667, 19.034], [3.411, 8.128, 19.563], [10.035, 2.465, 16.852], [9.074, 8.056, 18.62], [5.017, 2.064, 14.094], [4.224, 3.703, 18.63], [10.739, 7.623, 16.762], [1.758, 2.085, 13.002], [5.284, 0.323, 16.971], [4.885, 6.135, 13.263], [8.233, 2.51, 18.179], [5.207, 1.771, 12.374], [3.056, 9.465, 14.809], [3.298, 1.279, 17.503]]}, "run_times": ["melt and quench of 2 cells with the learned potential PET-MAD, 64 runs (177 atoms): 4,263 to 6,006 s each on 4 vCPUs (AMD EPYC).", "r²SCAN relaxation, 127 runs (177 atoms): 154 to 1,325 s each on 16 vCPUs (AMD EPYC, Intel Xeon).", "HSE06 single point, 4 runs (177 atoms): 616 to 988 s each on 16 vCPUs (AMD EPYC, Intel Xeon).", "r²SCAN relaxation (177 atoms): 655 s on 16 vCPUs (Intel Xeon)."]}